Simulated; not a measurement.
{"formula": "Zr2Pd2AlBi", "space_group": "I-42d", "property": "band gap under pressure", "method": {"name": "r²SCAN, from cells of slightly less and more volume with the shape and atoms relaxed, at 0 K", "program": "dft", "known_error": "In our tests of r²SCAN on nine mostly stiff crystals without moments, the gap's dE/d ln V was on average 1.0 eV from the measured one and its dE/dP 7 meV per GPa, though a soft crystal's error per GPa can be many times that."}, "notes": ["The slopes leave out spin–orbit coupling, which can change them.", "The remaining notes are on the crystal's structure and ground state.", "In an intermetallic compound, boride, carbide or silicide of a transition metal, the gap in r²SCAN can be too wide as well as too narrow."], "structure": {"cell": {"a": 6.343, "c": 12.669}, "sites": [["Zr", "8c", 0, 0, 0.2448], ["Pd", "8d", 0.2329, 0.25, 0.125], ["Al", "4a", 0, 0, 0], ["Bi", "4b", 0, 0, 0.5]], "relaxed_in": "r²SCAN", "starting_structure": "a calculated one from the Open Quantum Materials Database"}, "values": {"gap_slope_with_pressure_meV_per_GPa": 8.3, "gap_slope_with_log_volume_eV": -1.0, "least_direct_gap_slope_with_log_volume_eV": -1.0, "hydrostatic_bulk_modulus_GPa": 120}, "ground_state": {"method": "r²SCAN", "program": "dft", "energy_above_hull_meV_per_atom": 13, "band_gap_eV": 0.61, "band_gap_with_spin_orbit_eV": 0.58, "magnetic_order": "none"}, "notes_on_the_results": {"notes": ["With 2% less and more volume (steps of 0.02 in ln V), and the shape and atoms relaxed, the pressure changes by +2.51 and −2.29 GPa, which is a bulk modulus of 120 GPa. Each 1% of volume changes a by 0.33% and c by 0.35%.", "The r²SCAN gap changes by +20 meV when squeezed and by −20 meV when stretched, so dE/d ln V is −1.00 eV and dE/dP is 8.3 meV per GPa.", "The gap stays direct, so the least direct gap has nearly the same slope."]}, "run_times": {"this_property": ["r²SCAN relaxation in a fixed cell, 5 runs (12 atoms, 147 k-points): from 6 s (1 step) to 19 s (4 steps) on 16 vCPUs (AMD EPYC), summing to 63 s.", "r²SCAN single point with band energies, 3 runs (12 atoms, 5×5×5 k-mesh, bands at 31 k-points): 23 to 24 s each on 4 vCPUs (AMD EPYC), summing to 70 s.", "Together these used 21 vCPU-minutes."]}}